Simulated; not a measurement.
{"formula": "TaVRu2Sb2", "space_group": "Pm", "property": "Bader charges", "method": {"name": "r²SCAN, with Bader's analysis of the density", "program": "our DFT code", "known_error": "In our tests on over 100 crystals, our DFT code's and VASP's mean charges of an element differed by 0.01 e in the median, and by about 0.3 e at most, in perchlorates, where our DFT code's match a calculation with all the electrons."}, "notes": ["Sites are numbered by element in the order of the structure's list, and are given only where an element's atoms differ by 0.05 e or more.", "A Bader charge is not an oxidation state: in a salt it's usually smaller, and in an alloy it also counts how the atoms share the space.", "Our own script averages the atoms' charges, and gives any maximum of the density on a bond between two like atoms of a non-metal or metalloid to those atoms.", "The values leave out spin–orbit coupling."], "caution": "The crystal's structure or ground state is in some doubt; see the notes after the results.", "values": {"mean_charges_e": {"Ta": 1.34, "V": 1.12, "Ru": -1.15, "Sb": -0.08}, "charges_of_unlike_sites_e": {"Ru1": -1.15, "Ru2": -1.12, "Ru3": -1.23, "Ru4": -1.12, "Ru5": -1.15, "Ru6": -1.19, "Ru7": -1.15, "Ru8": -1.12, "Sb1": -0.07, "Sb2": -0.09, "Sb3": -0.05, "Sb4": -0.08, "Sb5": -0.09, "Sb6": -0.08, "Sb7": -0.1, "Sb8": -0.06}, "mean_basin_volumes_Å3": {"Ta": 15.5, "V": 11.8, "Ru": 20.2, "Sb": 22.5}}, "structure": {"cell": {"a": 8.6, "b": 4.308, "c": 12.899, "beta": 109.45}, "sites": [["Ta", "1a", 0, 0, 0], ["Ta", "1a", 0.2471, 0, 0.4984], ["Ta", "1a", 0.498, 0, -0.0001], ["Ta", "1b", 0.6239, 0.5, 0.7484], ["V", "1a", 0.7481, 0, 0.4966], ["V", "1b", 0.1213, 0.5, 0.7464], ["V", "1b", 0.3746, 0.5, 0.2498], ["V", "1b", 0.8729, 0.5, 0.2499], ["Ru", "1a", 0.1836, 0, 0.8715], ["Ru", "1a", 0.4387, 0, 0.3736], ["Ru", "1a", 0.6873, 0, 0.8746], ["Ru", "1a", 0.9317, 0, 0.3722], ["Ru", "1b", 0.0644, 0.5, 0.1278], ["Ru", "1b", 0.3071, 0.5, 0.624], ["Ru", "1b", 0.5608, 0.5, 0.1269], ["Ru", "1b", 0.8123, 0.5, 0.6209], ["Sb", "1a", 0.125, 0, 0.251], ["Sb", "1a", 0.3716, 0, 0.7489], ["Sb", "1a", 0.6229, 0, 0.2496], ["Sb", "1a", 0.8736, 0, 0.745], ["Sb", "1b", 0.2477, 0.5, 0.9983], ["Sb", "1b", 0.4996, 0.5, 0.4976], ["Sb", "1b", 0.7507, 0.5, 0.0026], ["Sb", "1b", 0.9947, 0.5, 0.4957]], "relaxed_in": "r²SCAN", "starting_structure": "a calculated one from the Open Quantum Materials Database"}, "ground_state": {"method": "r²SCAN", "program": "our DFT code", "energy_above_hull_meV_per_atom": 14, "magnetic_order": "none"}, "notes_on_the_results": {"notes": ["The remaining notes are on the crystal's structure and ground state.", "In r²SCAN, a gap as narrow as this crystal's is often half the real one, or less."]}, "run_times": {"this_property": ["Our DFT code, r²SCAN single point with Bader charges (24 atoms, 100 k-points): 64 s on 16 vCPUs (AMD EPYC)."]}}